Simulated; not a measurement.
{"formula": "Fe4Co4Ni5", "space_group": "I4/m", "property": "magnetic moments under pressure", "method": {"name": "r²SCAN, from cells of slightly less and more volume with the shape and atoms relaxed, at 0 K", "program": "dft", "known_error": "In our tests of r²SCAN on three strongly magnetic metals, the net moment's fall with pressure was within 12% of the measured one in two of them, but three times too small in YFe₂, and in 29 crystals whose d ln m/d ln V was 1 or more, another meta-GGA found no magnetic order in half, and typically differed by a factor of two in the rest."}, "notes": ["The remaining notes are on the crystal's structure and ground state.", "r²SCAN puts the magnetic metals Cr, Fe and Co too low in energy beside many of their compounds, so one that has been made can seem unstable, most of all where that element is among its competing phases.", "r²SCAN can give a metal moments that are too large, or that the real one lacks, and can choose the wrong order."], "values": {"log_moment_slope_with_log_volume": 0.48, "hydrostatic_bulk_modulus_GPa": 202}, "structure": {"cell": {"a": 8.97, "c": 3.563}, "sites": [["Fe", "8h", 0.1448, 0.2307, 0], ["Co", "8h", 0.0815, 0.6097, 0], ["Ni", "2a", 0, 0, 0], ["Ni", "8h", 0.3113, 0.4569, 0]], "relaxed_in": "r²SCAN", "starting_structure": "a calculated one from the Alexandria database"}, "ground_state": {"method": "r²SCAN", "program": "dft", "energy_above_hull_meV_per_atom": 82, "magnetic_order": "ferromagnetic"}, "notes_on_the_results": {"notes": ["With 2% less and more volume (steps of 0.02 in ln V), and the shape and atoms relaxed, in the same magnetic order, the pressure changes by +4.23 and −3.83 GPa, which is a bulk modulus of 202 GPa. Each 1% of volume changes a by 0.30% and c by 0.39%.", "The integral of the spin density's size, which is 1.98 μB per atom, changes by −0.96% when squeezed and by +0.95% when stretched, so d ln m/d ln V is 0.48. The net moment changes by −0.172 and +0.174 μB per formula unit."]}, "run_times": {"this_property": ["r²SCAN relaxation in a fixed cell, 7 runs (13 atoms, 648 k-points, spin-polarised): from 19 s (2 steps) to 35 s (4 steps) on 16 vCPUs (AMD EPYC), summing to 3.0 min."]}}